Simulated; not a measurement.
{"formula": "ThP2S6", "space_group": "P4_2/m", "property": "electronic permittivity and Born charges", "method": {"name": "HSE06 perturbation theory, with the ions held, on the structure from r²SCAN+rVV10", "program": "dft", "known_error": "In our tests of HSE06 on 19 crystals without moments, the electronic permittivity was typically 2% from the measured one, and at worst 35% too low."}, "notes": ["The indices and the reflectance, at normal incidence, hold well below the gap and above the vibrations, and the polarisability is by Clausius and Mossotti's relation. A single permittivity is a mean over directions, and the single index and the reflectance follow from the mean electronic permittivity. The principal indices are listed lowest first, and the birefringence is their spread.", "Tensors have x along a and y in the plane of a and b, and a Born tensor is that of the atom at its site's listed position, with a row for each direction of the field. An element's sites are numbered in the structure's order.", "The structure's stability wasn't tested in HSE06.", "The values leave out spin–orbit coupling.", "The remaining notes are on the crystal's structure and ground state.", "The gap in r²SCAN+rVV10 is typically 20 to 30% too narrow, by our tests."], "structure": {"cell": {"a": 6.887, "c": 9.926}, "sites": [["Th", "2e", 0, 0, 0.25], ["P", "4j", 0.0631, 0.3501, 0], ["S", "4j", 0.1787, 0.8237, 0], ["S", "8k", 0.2205, 0.3251, 0.1697]], "relaxed_in": "r²SCAN+rVV10", "starting_structure": "a calculated one from the Materials Project"}, "values": {"electronic_permittivity": 4.69, "refractive_index": 2.17, "principal_refractive_indices": [2.083, 2.083, 2.326], "birefringence": 0.243, "reflectance_below_the_gap": 0.136, "electronic_polarisability_Å3_per_formula_unit": 31.0, "electronic_permittivity_tensor": [[4.34, 0, 0], [0, 4.34, 0], [0, 0, 5.41]], "born_charges_e": [{"site": "Th", "mean": 4.59, "tensor": [[3.97, -0.41, 0], [0.41, 3.97, 0], [0, 0, 5.83]]}, {"site": "P", "mean": 2.07, "tensor": [[1.18, 0.07, 0], [-0.21, 2.15, 0], [0, 0, 2.88]]}, {"site": "S1", "mean": -1.52, "tensor": [[-0.72, -0.23, 0], [-0.36, -1.73, 0], [0, 0, -2.11]]}, {"site": "S2", "mean": -1.42, "tensor": [[-0.66, -0.16, -0.28], [-0.16, -1.77, 0.77], [-0.25, 0.81, -1.84]]}]}, "ground_state": {"method": "r²SCAN+rVV10", "program": "dft", "energy_above_hull_meV_per_atom": 0, "magnetic_order": "none"}, "run_times": {"this_property": ["HSE06 single point (18 atoms, 18 k-points): 16 s on 16 vCPUs (AMD EPYC).", "HSE06 DFPT permittivity and Born charges with their ground state (18 atoms, 18 k-points, further k-points of its own for the field's response): 82 s on 32 vCPUs (AMD EPYC).", "Together these used 48 vCPU-minutes."]}}